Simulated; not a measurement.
{"formula": "Au", "space_group": "Im-3m", "property": "optical response and colour of a metal", "method": {"name": "r²SCAN", "program": "dft", "known_error": "In our tests on 21 metals, its reflectance near 633 nm missed the measured one by 4 percentage points in the median, but by 19 to 28 in copper, TiN and AuAl₂, and in an earlier test by 38 in VN."}, "notes": ["The spectrum is that of independent particles, without local fields or spin–orbit coupling. The free electrons' damping isn't calculated, but taken as 0.1 eV. The transitions between bands are smeared by 0.1 eV, and their lifetimes, which would smooth peaks and dips, are left out.", "A reflectance is a flat surface's at normal incidence, and the colour is that of its mirror reflection in daylight. They and ε are means over polarisations. The film is free-standing and has that mean ε, and the sunlight is AM1.5G. The sphere is far smaller than the wavelength, and a value for a range is a mean over photon energy.", "r²SCAN puts the filled d bands of Au too high, so any transitions from them begin too low, in a true metal by some tenths of an eV.", "The lowest plasmon is taken as the first energy at which ε₁ rises through zero with an ε₂ under 2, or under 5 if that zero is sharp."], "caution": "The crystal's structure or ground state is in some doubt; see the notes after the results.", "structure": {"cell": {"a": 3.278}, "sites": [["Au", "2a", 0, 0, 0]], "relaxed_in": "r²SCAN", "starting_structure": "a calculated one from the Materials Cloud three-dimensional crystals database, as copied in the data set Massive Atomic Diversity"}, "values": {"unscreened_plasma_energy_of_free_electrons_eV": 9.39, "lowest_plasmon_eV": null, "interband_onset_eV": 1.64, "reflectance_percent": {"450 nm": 51, "550 nm": 72, "633 nm": 85, "650 nm": 87}, "permittivity_at_633_nm": {"ε1": -13, "ε2": 4.2}, "interband_ε2": {"0.5 eV": 0.0, "0.75 eV": 0.0, "1 eV": 0.0, "1.25 eV": 0.0, "1.5 eV": 0.23, "2 eV": 3.2, "3 eV": 5.4, "5 eV": 4.3}, "plasmonic_quality_−ε1/ε2_at_633_nm": 3.0, "colour_CIELAB": {"L*": 88, "a*": 3, "b*": 19, "C*": 19}, "sunlight_absorbed_by_an_opaque_piece_percent": 18, "daylight_through_a_10_nm_film_percent": 52, "absorption_of_a_small_sphere_in_water_um2_per_um3": {"400 to 700 nm": 36, "700 to 1350 nm": 0.74}, "mean_interband_ε2_from_800_to_2500_nm": 0.03}, "measured": ["Measured on Au (Fm-3m): plasma energy 8.83 eV (optical constants).", "Measured on Au (Fm-3m): plasma energy 9.06 eV (Drude fit to measured dielectric function).", "Measured on Au (Fm-3m): plasma energy 9.1 eV (Drude model parameter)."], "ground_state": {"method": "r²SCAN", "program": "dft", "energy_above_hull_meV_per_atom": 20, "magnetic_order": "none"}, "notes_on_the_results": {"notes": ["The mean ε₁ first rises through zero at 3.56 eV, but with an ε₂ of 5.8 that is too damped to count as a plasmon. The mean ε has no plasmon up to 24 eV.", "Up to 8 eV, the mean ε₂ of the transitions between bands has a local peak of 6.5 at 3.8 eV. It first reaches 1 at 1.64 eV.", "Between 0.5 and 5 eV, a small sphere of it in water absorbs with its most prominent peak at 3.26 eV, where its cross-section for each volume is 57 μm² per μm³ and ε is −1.6 + 5.4i. The sphere's plasmon needs ε₁ near −3.5 and a small ε₂.", "The remaining notes are on the crystal's structure and ground state.", "Another structure of this formula, one from the Materials Project in space group Fm-3m, lies 20 meV per atom below the crystal."]}, "run_times": {"this_property": ["r²SCAN single point with independent-particle optics (1 atom, 15×15×15 k-mesh, 7 empty bands): 6 s on 4 vCPUs (AMD EPYC)."]}}